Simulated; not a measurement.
{"formula": "Ti2BN", "space_group": "Cmcm", "property": "electron–phonon coupling and superconductivity", "method": {"name": "Harmonic phonons and their coupling to the electrons by linear response in r²SCAN, without spin–orbit coupling, and then the isotropic Eliashberg equations, with an assumed μ* of 0.13, the conventional value (arXiv:cond-mat/9604124), which we take at the phonons' root mean square energy", "program": "dft", "known_error": "In our tests on 39 superconductors it gave 0.3 to 5.5 times the measured transition temperature, and typically 1.3 times, on 20 its λ was typically 1.5 times the value inferred from experiment, and a few metals that hardly superconduct, or don't, got transitions of up to 12 K."}, "notes": ["The mesh of phonons stands for a supercell 12 Å wide. The electrons' smearing of 0.4 eV, with which the phonons were calculated, can hide a weak charge-density wave. For the sums over the Fermi surface, the phonons and their coupling were interpolated onto a much denser mesh.", "With an eighth of the points on the mesh for the Fermi surface, λ comes out within 1%, and the transition within 0.1 K. The full mesh's density of states is within 3% of the converged one. The phonons' own mesh wasn't refined. At q = (0, 1, 0), q = (0, 1, 0.5), q = (0.5, 0.5, 0) and q = (0.5, 0.5, 0.5) in the reciprocal axes of the cell that is given, where a distortion would double the primitive cell, the phonons are merely interpolated, so an instability there could be missed.", "A transition temperature of zero means that none was found down to 0.1 K.", "Our own script gets the gap at 0 K, which is Δ and not 2Δ, from the isotropic transition by Mitrović's fit, the coherence length from that gap, and the penetration depth from λ and the plasma energy, as means over directions for a crystal without defects."], "caution": "Some of these results are doubtful; see the notes after them.", "values": {"electron_phonon_coupling_lambda": 0.37, "lambda_by_the_element_that_moves": {"Ti": 0.26, "B": 0.05, "N": 0.07}, "three_lowest_branches_share_of_lambda_percent": 32, "most_strongly_coupled_share_of_the_zone_that_gives_half_of_lambda_percent": 36, "superconducting_temperature_K": 0.33, "superconducting_temperature_at_other_mu_star_K": {"0.10": 0.93, "0.16": 0}, "superconducting_temperature_anisotropic_K": 2.0, "superconducting_temperature_by_mcmillans_formula_K": 0.39, "superconducting_temperature_by_allen_and_dynes_formula_K": 0.39, "superconducting_gap_meV": 0.05, "gap_spread_percent": 250, "london_penetration_depth_nm": 61, "coherence_length_nm": 1200, "sommerfeld_coefficient_with_phonon_enhancement_mJ_per_K2_per_mol_of_formula_units": 4.8, "states_of_both_spins_at_fermi_level_per_eV_per_atom": 0.37, "plasma_energy_eV": 3.8, "root_mean_square_fermi_speed_1e6_m_per_s": 0.39, "coupling_weighted_logarithmic_mean_phonon_energy_meV": 35, "coupling_weighted_root_mean_square_phonon_energy_meV": 45, "lambda_times_mean_square_phonon_energy_meV2": 760, "phonon_energy_below_which_half_of_lambda_lies_meV": 32, "highest_phonon_energy_meV": 100}, "structure": {"cell": {"a": 3.137, "b": 17.101, "c": 3.01}, "sites": [["Ti", "4c", 0, 0.072, 0.25], ["Ti", "4c", 0, 0.3078, 0.25], ["B", "4c", 0, 0.4721, 0.25], ["N", "4c", 0, 0.1891, 0.25]], "relaxed_in": "r²SCAN", "starting_structure": "a calculated one from the Alexandria database"}, "ground_state": {"method": "r²SCAN", "program": "dft", "energy_above_hull_meV_per_atom": 19, "magnetic_order": "none"}, "notes_on_the_results": {"notes": ["The anisotropic transition temperature is from equations that let the gap vary over the Fermi surface, and follow the density of states away from the Fermi level. At a quarter of that temperature, the middle 90% of the states at the Fermi level have gaps of 0.05 to 0.40 meV, a spread of 251% of their mean.", "A run warned that the anisotropic equations gave gaps of both signs. An assumed μ* can then stand for too little repulsion, so their transition temperature may be too high.", "The anisotropic transition temperature is over three times the isotropic one. It and the gaps' spread may rest on the coupling between a few states, which the mesh may not resolve."]}, "run_times": {"this_property": ["r²SCAN single point, 2 runs (8 atoms): 6 s (120 k-points) and 38 s (1,024 k-points) on 4 vCPUs.", "r²SCAN relaxation (8 atoms, 480 k-points, 4 steps): 12 s on 4 vCPUs (Intel Xeon 6975P-C).", "r²SCAN DFPT electron–phonon coupling with its ground state, Boltzmann resistivity and Eliashberg equations (8 atoms, 540 k-points, 20-point q-mesh, 10,240-point fine k- and q-mesh): 30 min on 60 vCPUs (Intel Xeon).", "Together these used 30 vCPU-hours."]}}